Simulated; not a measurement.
{"formula": "C4H4BaO6", "space_group": "P2_1/c", "property": "relaxed structure and formation energy", "method": {"name": "r²SCAN+rVV10", "program": "dft", "known_error": "On molecular and organic crystals with hydrogen in our tests, none with a Hubbard U, it put 14 formation energies 0.1 eV per atom below their measured enthalpies, and made volumes 5% too small, on average. Its competing phases and elements may have used any of our builds. Put on one zero, their energies agreed within 0.13 meV per atom in nine of ten, but about one magnetic run in fifty ended in another state."}, "notes": ["The hull is built from a list of measured and predicted phases of these elements, in the same method. Most of those were relaxed by a learned potential and then loosely by DFT, which in a few left the potential's cell as it was.", "The formation energy leaves out zero-point energy, which matters with so much hydrogen.", "An organic compound can lie far above the hull and still keep, since its bonds change only over high barriers.", "The groups are judged by their atoms' distances, and leave out bonds to metals.", "A label such as H1 counts that element's sites, in the structure's order.", "The formation energy is relative to bcc Ba, H₂ molecules, graphite and O₂ molecules.", "Another structure of this formula may hold other molecules, as an isomer does, and then isn't a form of the same compound.", "The gap in r²SCAN+rVV10 is typically 20 to 30% too narrow, by our tests."], "structure": {"cell": {"a": 8.138, "b": 10.184, "c": 7.183, "beta": 91.93}, "sites": [["Ba", "4e", 0.2401, 0.1159, 0.4104], ["H", "4e", 0.1109, 0.6353, 0.4238], ["H", "4e", 0.1678, 0.6528, 0.0657], ["H", "4e", 0.3991, 0.5862, 0.4774], ["H", "4e", 0.461, 0.0589, 0.7498], ["C", "4e", 0.1557, 0.0702, 0.8778], ["C", "4e", 0.1738, 0.5744, 0.3226], ["C", "4e", 0.3565, 0.6076, 0.3339], ["C", "4e", 0.3905, 0.7462, 0.8071], ["O", "4e", 0.103, 0.5929, 0.141], ["O", "4e", 0.1076, 0.151, 0.7557], ["O", "4e", 0.1991, 0.1001, 0.0422], ["O", "4e", 0.2893, 0.6654, 0.8659], ["O", "4e", 0.4457, 0.5335, 0.2045], ["O", "4e", 0.4756, 0.2158, 0.768]], "relaxed_in": "r²SCAN+rVV10", "before_relaxation": {"source": "a measured one from the Crystallography Open Database", "space_group": "P2_1/c", "cell": {"a": 8.328, "b": 10.116, "c": 7.245, "beta": 91.34}, "sites": [["Ba", "4e", 0.2404, 0.1063, 0.3982], ["H", "4e", 0.121, 0.631, 0.421], ["H", "4e", 0.14, 0.665, 0.095], ["H", "4e", 0.399, 0.585, 0.46], ["H", "4e", 0.458, 0.049, 0.731], ["C", "4e", 0.1554, 0.072, 0.872], ["C", "4e", 0.1768, 0.5748, 0.3287], ["C", "4e", 0.356, 0.6057, 0.3294], ["C", "4e", 0.3911, 0.7474, 0.7939], ["O", "4e", 0.102, 0.601, 0.1531], ["O", "4e", 0.1079, 0.1483, 0.7465], ["O", "4e", 0.1949, 0.1085, 0.0354], ["O", "4e", 0.2844, 0.6659, 0.829], ["O", "4e", 0.4377, 0.5289, 0.197], ["O", "4e", 0.4714, 0.2216, 0.7617]]}}, "values": {"formation_energy_eV_per_atom": -1.269, "energy_above_hull_meV_per_atom": 128, "cohesive_energy_eV_per_atom": 5.24, "band_gap_eV": 5.04, "gap_is_direct": false, "least_direct_gap_eV": 5.08, "density_g_per_cm3": 3.19, "volume_Å3_per_atom": 9.92, "magnetic_order": "none", "covalent_groups_of_non_metals_per_formula_unit": {"C4H4O6": 1}, "dimensions_of_bonding": 3, "is_polar": false, "nearest_neighbours_Å": {"H–O": 0.98, "H–C": 1.09, "C–O": 1.25, "Ba–O": 2.66}, "neighbours": {"Ba": "11 O at 2.66 to 3.31 Å", "H1 and H3": "1 C at 1.09 to 1.10 Å", "H2": "1 O at 0.98 Å, facing 1 O at 1.77 Å (O–H···O 145°)", "H4": "1 O at 1.00 Å, facing 1 O at 1.61 Å (O–H···O 165°)", "C1 and C4": "2 O at 1.25 to 1.27 Å (125° apart) and 1 C at 1.53 Å", "C2 and C3": "1 H at 1.09 to 1.10 Å, 1 O at 1.42 Å and 2 C at 1.52 to 1.53 Å", "O1 and O5": "1 H at 0.98 to 1.00 Å, 1 C at 1.42 Å and 2 Ba at 2.81 to 3.06 Å", "O2": "1 C at 1.25 Å and 2 Ba at 2.76 and 2.82 Å", "O3 and O6": "1 C at 1.26 to 1.27 Å and 2 Ba (1 at 2.66 to 2.79 and 1 at 3.07 to 3.31 Å)", "O4": "1 C at 1.25 Å and 1 Ba at 2.91 Å"}, "shortest_distances_of_other_pairs_Å": {"Ba–C": 3.28}, "lowest_mixture_of_other_formulas": [{"formula": "H2O", "space_group": "R-3", "share_of_atoms": 0.4, "formation_energy_eV_per_atom": -1.067, "structure_is_from": "the Materials Project"}, {"formula": "BaCO3", "space_group": "Pnma", "share_of_atoms": 0.333, "formation_energy_eV_per_atom": -2.494, "structure_is_from": "the Materials Project"}, {"formula": "C", "share_of_atoms": 0.167}, {"formula": "CO2", "space_group": "Pa-3", "share_of_atoms": 0.1, "formation_energy_eV_per_atom": -1.384, "structure_is_from": "the Materials Project"}], "energy_above_that_mixture_meV_per_atom": 128}, "measured": ["Measured at 298 K: a = 8.328 Å, b = 10.116 Å, c = 7.245 Å and β = 91.34° (Journal of the American Chemical Society, 2009; COD 4105174). The relaxed volume is 2.5% smaller. In the measured cell, the relaxed fractional coordinates put every atom but H within 0.27 Å of its measured place, and every H within 0.35 Å. A measured place of H is often rough, above all where it was found with X-rays, which hardly see H and put it too near the atom that it is bonded to.", "Measured: volume 10.17 Å³/atom (298 K, diffraction)."], "notes_on_the_results": {"notes": ["DFT reaches this structure both by itself and after a learned potential has taken the relaxation's first steps. No distortion of lower symmetry was looked for, except any that an order of spins or orbitals brings, so the crystal may be unstable against one.", "Through its 11 O, Ba shares faces with 2 Ba, and edges with 2 Ba. That count leaves out C.", "Another structure of this formula, in space group P2_12_12_1, lies 1 meV per atom below the crystal, which counts as a tie, and its volume is about 2% larger.", "The relaxed crystal is itself among the listed phases, and the Materials Project or the COD lists a sample in its space group.", "No moments survive from a start with parallel spins.", "The band gap is indirect, from a point near k = (0, 0.25, 0) to the zone-boundary point k = (0.5, 0, 0). The least direct gap lies at a point near k = (0.27, 0.22, −0.04). Here k is in the reciprocal axes of the conventional cell."]}, "run_times": {"relaxation_and_ground_state": ["The learned potential PET-MAD, first guess at the structure, which DFT may not use (60 atoms): 39 s on 4 vCPUs (AMD EPYC).", "r²SCAN+rVV10 single point, 3 runs (60 atoms): from 14 s (16 k-points, spin-polarised) to 18 s (72 k-points) on 16 vCPUs (AMD EPYC), summing to 49 s.", "r²SCAN+rVV10 relaxation, 2 runs (60 atoms): 24 s (12 k-points, 10 steps) and 28 s (16 k-points, 11 steps) on 16 vCPUs (AMD EPYC).", "r²SCAN+rVV10 single point with band energies, 3 runs (60 atoms, 16 k-points): from 11 s (bands at 15 k-points) to 41 s (bands at 69 k-points) on 16 vCPUs (AMD EPYC), summing to 74 s.", "Together these used 49 vCPU-minutes."]}}